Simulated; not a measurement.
{"formula": "Ba2Pt3AuSi4", "space_group": "P-4m2", "property": "optical response and colour of a metal", "method": {"name": "r²SCAN", "program": "dft", "known_error": "In our tests on 21 metals, its reflectance near 633 nm missed the measured one by 4 percentage points in the median, but by 19 to 28 in copper, TiN and AuAl₂, and in an earlier test by 38 in VN."}, "notes": ["The spectrum is that of independent particles, without local fields or spin–orbit coupling. The free electrons' damping isn't calculated, but taken as 0.1 eV. The transitions between bands are smeared by 0.1 eV, and their lifetimes, which would smooth peaks and dips, are left out.", "A reflectance is a flat surface's at normal incidence, and the colour is that of its mirror reflection in daylight. They and ε are means over polarisations. The film is free-standing and has that mean ε, and the sunlight is AM1.5G. The sphere is far smaller than the wavelength, and a value for a range is a mean over photon energy.", "The lowest plasmon is taken as the first energy at which ε₁ rises through zero with an ε₂ under 2, or under 5 if that zero is sharp. The strongest peak of energy loss can lie far higher. Over 8 eV ε₁ often grazes zero, so the plasmon can be many eV wide, and another zero could have counted. Its energy hasn't been tested against measurement."], "structure": {"cell": {"a": 4.441, "c": 10.139}, "sites": [["Ba", "2g", 0, 0.5, 0.2554], ["Pt", "1a", 0, 0, 0], ["Pt", "2g", 0, 0.5, 0.6143], ["Au", "1b", 0.5, 0.5, 0], ["Si", "1c", 0.5, 0.5, 0.5], ["Si", "1d", 0, 0, 0.5], ["Si", "2g", 0, 0.5, 0.8733]], "relaxed_in": "r²SCAN", "starting_structure": "a guess, made by putting other elements into a known structure and scaling its cell"}, "values": {"unscreened_plasma_energy_of_free_electrons_eV": 4.35, "least_unscreened_plasma_energy_over_polarisations_eV": 2.57, "polarisation_of_plasmon_and_onset": "across c", "lowest_plasmon_eV": 12.59, "interband_onset_eV": null, "reflectance_percent": {"450 nm": 43, "550 nm": 60, "633 nm": 59, "650 nm": 59}, "permittivity_at_633_nm": {"ε1": -5.9, "ε2": 14}, "interband_ε2": {"0.5 eV": 62, "0.75 eV": 43, "1 eV": 36, "1.25 eV": 21, "1.5 eV": 20, "2 eV": 13, "3 eV": 6.6, "5 eV": 6.8}, "plasmonic_quality_−ε1/ε2_at_633_nm": 0.44, "colour_CIELAB": {"L*": 81, "a*": -3, "b*": 13, "C*": 14}, "sunlight_absorbed_by_an_opaque_piece_percent": 38, "daylight_through_a_10_nm_film_percent": 35, "width_of_hyperbolic_range_eV": 0.0, "absorption_of_a_small_sphere_in_water_um2_per_um3": {"400 to 700 nm": 28, "700 to 1350 nm": 5.8}, "mean_interband_ε2_from_800_to_2500_nm": 34}, "ground_state": {"method": "r²SCAN", "program": "dft", "energy_above_hull_meV_per_atom": 142, "magnetic_order": "none"}, "notes_on_the_results": {"notes": ["The free electrons' plasma energy is 4.35 eV (5.0 across c and 2.6 along c). The plasmon is given for light polarised across c, where the crystal conducts best. That polarisation's ε₁ first rises through zero at 3.58 eV, but with an ε₂ of 6.3 that is too damped to count as a plasmon. The lowest zero that is sharp, or has little loss, is the plasmon at 12.59 eV.", "Up to 8 eV, the mean ε₂ of the transitions between bands has a local peak of 7.5 at 4.5 eV. For light polarised across c, the ε₂ of the transitions between bands is already over 1 at 0.3 eV, the lowest energy that is looked at, so no onset is given. A clear window, in which it stays under 1 just above the plasmon, is looked for only where the plasmon lies under 5 eV.", "At 633 nm, by axis, ε is −2.0 + 15i across c and −14 + 11i along c. Depending on the polarisation, it reflects 51% across c and 74% along c, a contrast of 22 points by the unrounded values.", "Between 0.5 and 5 eV, a small sphere of it in water absorbs with its most prominent peak at 2.71 eV, where its cross-section for each volume is 42 μm² per μm³ and ε is −2.1 + 4.1i for the polarisation that absorbs most. The sphere's plasmon needs ε₁ near −3.5 and a small ε₂.", "From 2.92 eV to 3.57 eV, ε₁ is negative for one polarisation and positive for another, and that is the widest of several such stretches. But to count as hyperbolic it has to be larger in size than ε₂ in both, and no such range is 0.05 eV wide. Within that stretch it comes nearest at 3.06 eV, where ε is −2.7 + 7.5i across c and 1.3 + 3.4i along c."]}, "run_times": {"this_property": ["r²SCAN single point with independent-particle optics (10 atoms, 294 k-points, 147-point k-mesh for the optics, 141 bands, k·p interpolation between the k-points): 79 s on 4 vCPUs (AMD EPYC)."]}}